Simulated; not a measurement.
{"material": "amorphous SiO₂/largely crystalline HfO₂ with an oxide layer of 50% Ta and 50% W, at 3.6×10¹⁴ cations/cm²", "family": "thinner and thicker dipole layers between amorphous silica and largely crystalline hafnia", "design": {"dopant": "W", "codopant": "Ta", "share": 50, "cations": 4}, "added_cations_1e14_per_cm2": {"Ta": 1.81, "W": 1.81}, "method": "Learned potentials made this structure. NEP89 quenched the two films, and PET-MAD relaxed them, and then, with every mass set to 25 u, melted the middle of the stack at 5000 K, held it at 3200 K for 4.5 ps, cooled it to 1400 K in 9 ps and then to 100 K, and relaxed it. r²SCAN at 500 eV (PAW, Γ point, dipole correction) then relaxed it for up to 12 steps, towards 0.12 eV/Å. Atoms tagged 0 stayed where the potentials put them, and those tagged 2 moved as one body. The undoped stacks' and crystalline oxides' values were calculated beforehand in the DFT code, with the same PAW files. A threshold shift is the vacuum step of a blank, which is the same stack with a layer of HfO₂, less this stack's. The blank's layer has as many cations as this one. What HSE06 adds to the blank is taken from a blank with eight. No cell was tested for whether bonds still join the silica to the hafnia.", "check_against_measurements": "At this dose the method failed its check. With La, Al and Y, mean shifts from the blank were 0.165 V off, where predicting no shift gives 0.166, though the three came out in the measured order. From the stack with no layer, which wasn't the check's zero, they were 0.05 V off. The measured values were interpolated or scaled from other doses, and the other elements and quantities are unchecked at this one. Measured with Ta alone, in other stacks: about +0.1 V from a cap of unknown dose (Sato et al., VLSI Symposium 2008). No measured shift was compared for W.", "limits": "There is no silicon channel, gate metal or fixed charge, and the layer was put at the interface by hand. The potentials have no explicit long-range electrostatics. PET-MAD's energies favour large dipoles more than r²SCAN's do, so it probably exaggerates differences between layers. The slab's free faces can set its gap. The melt's height is fixed by an assumed volume for each oxide, which the added thickness mostly repeats.", "note": "This is one small glass. Its step scatters from glass to glass by 0.6 to 1.2 V, depending on the layer, so only the mean of many is a prediction. A state's shares are as the DFT code divides it among the atoms, and another division would give other shares.", "zero_of_the_shifts": "The blank only adds HfO₂ to HfO₂, which should shift nothing, yet its vacuum step lies 0.21 ± 0.05 V from that of the stack with no layer, for an unknown cause. So the zero of these shifts is unsure by about that much, and those from the blank were mostly more negative than the measured ones. This layer's mean shift is negative from the blank and positive from the stack with no layer, so the calculation doesn't show which way it moves a threshold.", "threshold_shift_of_all_cells_V": {"mean": -0.165, "standard_error": 0.078, "cells": 126, "mean_from_the_stack_with_no_layer": 0.047}, "r2SCAN": {"vacuum_step_hafnia_less_silica_eV": -0.35, "slab_gap_eV": 2.592, "highest_filled_state_shares": {"O": 0.94, "Si": 0.0, "Hf": 0.05, "Ta": 0.0, "W": 0.0}, "lowest_empty_state_shares": {"O": 0.37, "Si": 0.02, "Hf": 0.02, "Ta": 0.0, "W": 0.58}, "threshold_shift_V": -1.515, "largest_force_left_eV_per_angstrom": 0.302, "dopants": {"Ta": {"effective_coordination_number": 5.1, "oxygen_bond_angstrom": 1.953, "share_of_its_oxygens_on_Si": 0.27, "share_of_its_oxygens_on_Hf": 0.64}, "W": {"effective_coordination_number": 4.59, "oxygen_bond_angstrom": 1.834, "share_of_its_oxygens_on_Si": 0.4, "share_of_its_oxygens_on_Hf": 0.5}}, "Si_O_Si_bridges": 42, "oxygens_on_one_Si": 11, "O_O_bonds": 0}, "structure_from_the_learned_potentials": {"cell_angstrom": [10.5, 10.5, 28.0], "elements": "O Si O O Si Si O O O O O Si O Si O Si O O Si O O O O Si Si O Si O Si O Si O O O Si Si O O Si O O O Si O Si O Si Si Si O O O Si Si O O O Si O O O O O O O Si O O O O O O O O O Hf Hf O O O O O O O O Hf O O O O O O O Hf O O O O O O Hf Hf O O O O Hf O Hf Hf O O O Hf Hf O O O O Hf O O O Hf O Hf O O O Hf Hf Hf O Hf O Hf O Hf Hf Hf Hf O O Hf Ta O W O O O O W O O Ta O O O O", "tags": "100000110010011000101101101111001010101110010001001100001110001000001010212211122222122112221212211112211111122111121221112122222222221111221111111111111111111", "positions_angstrom": [[9.058, 9.143, 9.384], [5.124, 1.172, 6.031], [5.323, 3.706, 8.369], [8.865, 1.651, 5.734], [7.66, 2.62, 6.252], [10.136, 1.412, 6.704], [6.728, 0.123, 13.013], [2.82, 2.752, 11.746], [8.237, 4.099, 6.0], [4.528, 6.225, 8.375], [1.236, 4.903, 11.268], [8.641, 9.618, 7.861], [7.549, 8.554, 5.009], [2.71, 1.15, 12.019], [6.947, 2.19, 15.22], [0.167, 6.698, 8.395], [8.772, 8.165, 7.159], [3.753, 8.69, 8.836], [2.622, 9.878, 9.267], [9.89, 0.076, 7.582], [7.156, 9.991, 10.695], [1.344, 0.984, 12.956], [0.75, 8.021, 7.599], [8.146, 6.464, 12.945], [0.31, 1.257, 14.231], [2.434, 0.303, 7.894], [6.387, 8.594, 11.027], [7.282, 7.617, 12.031], [2.102, 3.659, 10.639], [3.207, 4.291, 9.674], [5.025, 7.752, 8.419], [9.002, 6.321, 5.19], [2.884, 0.347, 10.57], [10.246, 2.674, 7.732], [10.273, 8.761, 10.383], [6.013, 2.256, 8.566], [9.908, 8.77, 11.898], [3.163, 4.462, 6.971], [10.03, 2.846, 9.355], [9.618, 4.365, 9.835], [5.055, 8.995, 11.862], [3.552, 1.296, 5.65], [1.809, 5.321, 6.669], [4.051, 0.768, 12.825], [9.44, 5.14, 6.218], [1.423, 5.681, 8.222], [2.34, 0.419, 6.285], [10.275, 5.41, 10.873], [8.935, 7.883, 5.55], [7.305, 10.165, 7.136], [1.216, 9.196, 9.823], [8.318, 0.693, 17.378], [4.047, 4.688, 8.363], [1.264, 8.144, 6.049], [5.156, 1.198, 7.669], [0.493, 4.634, 5.949], [6.127, 7.871, 9.604], [5.146, 10.112, 13.082], [9.073, 0.62, 12.236], [9.471, 5.82, 7.696], [0.996, 1.225, 5.879], [10.416, 8.448, 5.146], [9.32, 5.809, 12.03], [2.024, 6.709, 5.803], [6.22, 2.295, 5.541], [6.49, 9.203, 6.088], [7.465, 2.416, 7.857], [5.609, 8.139, 6.943], [10.388, 6.944, 9.99], [2.268, 9.375, 5.762], [1.036, 2.652, 9.926], [5.518, 10.246, 5.353], [4.515, 5.081, 22.941], [2.643, 2.91, 17.884], [7.0, 10.33, 21.174], [8.474, 3.331, 22.56], [9.881, 6.929, 18.848], [3.301, 5.339, 18.499], [5.472, 3.514, 17.178], [1.75, 3.327, 21.175], [4.517, 8.579, 22.938], [6.997, 3.332, 21.178], [9.722, 3.339, 20.973], [4.518, 1.58, 22.938], [4.576, 6.99, 14.941], [5.885, 5.081, 21.468], [4.475, 10.332, 20.981], [5.698, 5.089, 19.318], [5.654, 10.332, 17.143], [1.75, 6.827, 21.177], [2.075, 1.575, 22.988], [9.77, 1.582, 22.927], [5.295, 1.582, 19.099], [0.636, 5.078, 21.46], [8.791, 8.063, 17.674], [7.329, 8.582, 22.989], [2.074, 5.075, 22.99], [0.344, 1.749, 19.187], [1.959, 8.264, 15.643], [2.71, 0.27, 18.005], [6.603, 1.651, 17.198], [0.639, 8.576, 21.457], [4.471, 6.833, 20.982], [8.556, 5.336, 18.663], [0.514, 8.514, 19.362], [7.69, 3.002, 18.314], [4.473, 10.066, 18.836], [0.201, 3.339, 17.227], [5.653, 8.515, 16.006], [0.64, 1.577, 21.457], [7.33, 1.58, 22.988], [3.126, 8.47, 19.394], [6.032, 6.737, 17.232], [9.063, 9.647, 16.58], [4.358, 3.499, 18.832], [2.075, 8.578, 22.988], [1.204, 1.556, 15.555], [6.999, 6.83, 21.178], [1.752, 10.328, 21.172], [1.627, 4.836, 17.495], [0.943, 6.779, 17.537], [8.816, 7.46, 13.991], [9.768, 5.083, 22.934], [9.532, 3.43, 18.893], [9.77, 8.579, 22.929], [8.476, 6.829, 22.561], [4.47, 3.336, 20.983], [9.722, 6.831, 20.972], [7.328, 5.08, 22.991], [3.22, 3.326, 22.567], [8.476, 10.329, 22.558], [5.887, 1.58, 21.466], [9.726, 10.331, 20.972], [3.222, 10.326, 22.564], [0.455, 10.165, 17.221], [6.965, 4.963, 17.517], [4.011, 8.367, 17.27], [4.583, 6.993, 18.832], [3.222, 6.826, 22.567], [5.888, 8.581, 21.466], [1.855, 8.702, 17.798], [0.475, 4.98, 19.308], [2.32, 6.906, 13.167], [8.544, 9.398, 13.393], [1.263, 1.485, 17.502], [7.52, 9.207, 15.292], [7.658, 1.262, 11.358], [8.092, 4.476, 15.891], [7.408, 5.133, 13.478], [5.772, 8.577, 19.38], [4.848, 9.506, 14.511], [2.783, 6.899, 14.813], [9.876, 10.397, 14.606], [6.252, 1.85, 10.094], [8.008, 3.418, 14.344], [2.228, 5.334, 15.617], [7.398, 2.66, 12.46], [8.926, 1.871, 10.037], [9.72, 2.54, 14.12]]}, "structure_after_r2SCAN": {"cell_angstrom": [10.5, 10.5, 28.0], "elements": "O Si O O Si Si O O O O O Si O Si O Si O O Si O O O O Si Si O Si O Si O Si O O O Si Si O O Si O O O Si O Si O Si Si Si O O O Si Si O O O Si O O O O O O O Si O O O O O O O O O Hf Hf O O O O O O O O Hf O O O O O O O Hf O O O O O O Hf Hf O O O O Hf O Hf Hf O O O Hf Hf O O O O Hf O O O Hf O Hf O O O Hf Hf Hf O Hf O Hf O Hf Hf Hf Hf O O Hf Ta O W O O O O W O O Ta O O O O", "tags": "100000110010011000101101101111001010101110010001001100001110001000001010212211122222122112221212211112211111122111121221112122222222221111221111111111111111111", "positions_angstrom": [[9.151, 9.101, 9.363], [5.124, 1.172, 6.031], [5.323, 3.706, 8.369], [8.865, 1.651, 5.734], [7.66, 2.62, 6.252], [10.136, 1.412, 6.704], [7.037, 0.206, 12.972], [3.065, 2.77, 11.663], [8.237, 4.099, 6.0], [4.528, 6.225, 8.375], [1.322, 4.873, 11.351], [8.641, 9.618, 7.861], [7.549, 8.554, 5.009], [3.04, 1.161, 11.907], [7.621, 2.24, 15.129], [0.167, 6.698, 8.395], [8.772, 8.165, 7.159], [3.753, 8.69, 8.836], [2.679, 9.882, 9.249], [9.89, 0.076, 7.582], [7.31, 9.927, 10.684], [1.7, 0.942, 12.808], [0.75, 8.021, 7.599], [8.081, 6.447, 12.774], [0.804, 1.38, 14.11], [2.434, 0.303, 7.894], [6.556, 8.5, 10.958], [7.345, 7.191, 11.512], [2.182, 3.658, 10.666], [3.198, 4.343, 9.656], [5.025, 7.752, 8.419], [9.002, 6.321, 5.19], [3.112, 0.359, 10.476], [10.246, 2.674, 7.732], [10.35, 8.75, 10.392], [6.013, 2.256, 8.566], [10.02, 8.677, 11.921], [3.163, 4.462, 6.971], [10.111, 2.887, 9.356], [9.698, 4.392, 9.912], [5.368, 8.902, 11.99], [3.552, 1.296, 5.65], [1.809, 5.321, 6.669], [4.4, 0.784, 12.683], [9.44, 5.14, 6.218], [1.423, 5.681, 8.222], [2.34, 0.419, 6.285], [10.375, 5.433, 10.957], [8.935, 7.883, 5.55], [7.305, 10.165, 7.136], [1.285, 9.241, 9.861], [9.086, 0.843, 17.495], [4.047, 4.688, 8.363], [1.264, 8.144, 6.049], [5.156, 1.198, 7.669], [0.493, 4.634, 5.949], [6.172, 7.993, 9.483], [5.472, 10.143, 13.073], [9.331, 0.607, 12.015], [9.471, 5.82, 7.696], [0.996, 1.225, 5.879], [10.416, 8.448, 5.146], [9.553, 5.885, 12.214], [2.024, 6.709, 5.803], [6.22, 2.295, 5.541], [6.49, 9.203, 6.088], [7.465, 2.416, 7.857], [5.609, 8.139, 6.943], [10.465, 6.933, 10.007], [2.268, 9.375, 5.762], [1.103, 2.661, 9.951], [5.518, 10.246, 5.353], [5.394, 5.254, 22.757], [3.482, 3.067, 17.67], [7.878, 10.503, 20.989], [9.353, 3.504, 22.376], [10.741, 7.088, 18.67], [4.133, 5.493, 18.334], [6.291, 3.666, 17.032], [2.628, 3.5, 20.99], [5.396, 8.752, 22.753], [7.875, 3.505, 20.994], [10.601, 3.512, 20.789], [5.396, 1.753, 22.754], [5.376, 7.118, 14.693], [6.763, 5.254, 21.284], [5.354, 10.506, 20.796], [6.551, 5.259, 19.134], [6.413, 10.47, 17.022], [2.628, 7.0, 20.992], [2.954, 1.748, 22.804], [10.648, 1.756, 22.742], [6.125, 1.757, 18.945], [1.515, 5.251, 21.275], [9.621, 8.183, 17.489], [8.208, 8.755, 22.805], [2.953, 5.248, 22.805], [1.201, 1.911, 18.976], [2.734, 8.391, 15.426], [3.532, 0.425, 17.772], [7.376, 1.768, 17.147], [1.518, 8.75, 21.273], [5.35, 7.006, 20.798], [9.429, 5.497, 18.419], [1.361, 8.684, 19.161], [8.527, 3.213, 18.116], [5.266, 10.224, 18.69], [1.029, 3.532, 17.049], [6.4, 8.605, 15.845], [1.518, 1.75, 21.272], [8.209, 1.753, 22.804], [3.952, 8.646, 19.208], [6.839, 6.882, 17.042], [9.825, 9.872, 16.567], [5.179, 3.686, 18.664], [2.954, 8.752, 22.804], [1.789, 1.737, 15.348], [7.877, 7.003, 20.994], [2.631, 10.501, 20.987], [2.47, 5.005, 17.313], [1.772, 6.934, 17.343], [8.279, 7.67, 13.809], [10.647, 5.256, 22.75], [10.374, 3.607, 18.714], [10.648, 8.752, 22.745], [9.354, 7.002, 22.377], [5.348, 3.509, 20.799], [10.601, 7.004, 20.788], [8.206, 5.253, 22.807], [4.099, 3.499, 22.383], [9.354, 10.502, 22.374], [6.766, 1.753, 21.282], [10.604, 10.504, 20.788], [4.101, 10.5, 22.38], [1.266, 10.338, 17.023], [7.798, 5.112, 17.331], [4.788, 8.436, 17.084], [5.419, 7.148, 18.662], [4.1, 7.0, 22.383], [6.766, 8.754, 21.282], [2.676, 8.868, 17.585], [1.333, 5.147, 19.13], [3.086, 6.982, 12.96], [8.877, 9.615, 13.412], [2.082, 1.66, 17.293], [8.206, 9.568, 15.353], [7.813, 1.238, 11.274], [8.805, 4.632, 15.61], [7.524, 5.049, 13.356], [6.595, 8.738, 19.192], [5.298, 9.681, 14.567], [3.577, 7.036, 14.599], [10.399, 10.536, 14.51], [6.317, 1.801, 10.079], [8.498, 3.506, 14.155], [3.073, 5.479, 15.437], [7.717, 2.668, 12.341], [8.99, 1.876, 9.914], [10.223, 2.625, 13.852]]}, "run_times": ["melt and quench of 2 cells with the learned potential PET-MAD, 64 runs (159 atoms): 2,509 to 5,052 s each on 4 vCPUs (AMD EPYC, Intel Xeon).", "r²SCAN relaxation, 128 runs (159 atoms): 104 to 680 s each on 16 vCPUs (AMD EPYC, Intel Xeon).", "HSE06 single point, 4 runs (159 atoms): 399 to 726 s each on 16 vCPUs (AMD EPYC)."]}